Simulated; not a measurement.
{"formula": "TiMo3Fe8", "space_group": "P3m1", "property": "orbital make-up of the electronic states", "method": {"name": "r²SCAN, with Löwdin's projections of the states", "program": "our DFT code", "known_error": "In our tests on 61 crystals, our DFT code and VASP agreed within 0.05 eV on a centre and 1 point on a share nine times in ten, but another choice of orbitals often changes a share by 10 to 60% of itself, and typically moves a centre by 0.1 eV, or by 0.3 for an early metal's d and 0.7 for a metal's p."}, "notes": ["Our DFT code projects the states on free atoms' orbitals, made orthogonal by Löwdin's method, and our own script averages over energy, so counts and shares are approximate.", "A shell's centre is the mean energy of the middle 80% of its filled states, over all its element's atoms, and its marks are the means around their 10% and 90% points. Its count includes its share of the bonds, so a formally empty shell has one too.", "Energies are from the Fermi level, and states are counted down to −12 eV, or −17 for Ti 3d and Mo 4d. A shell may have gaps between its marks, so its centre is a mean and needn't be a level. Weight in a distant band can pull a mark far out, and the centre too.", "Densities of states are of both spins, and are converged to about 5%, except beside narrow peaks and in dips. Those at the Fermi level are averaged over about 0.1 eV, so beside a steep edge they take in its tail.", "The rest of the states lies in shells that aren't named, such as most elements' outer s, or in no orbital, as between the atoms. Most metals' empty p shells aren't projected on, so their neighbours' counts and shares take in part of that weight.", "The remaining notes are on the crystal's structure and ground state.", "r²SCAN puts the magnetic metals Cr, Fe and Co too low in energy beside many of their compounds, so one that has been made can seem unstable, most of all where that element is among its competing phases.", "r²SCAN can give a metal moments that are too large, or that the real one lacks, and can choose the wrong order."], "values": {"filled_shells": {"Ti 3d": {"electrons_per_atom": 2.8, "centre_eV": -1.78, "lower_mark_eV": -4.1, "upper_mark_eV": -0.3}, "Mo 4d": {"electrons_per_atom": 5.4, "centre_eV": -2.21, "lower_mark_eV": -4.6, "upper_mark_eV": -0.4}, "Fe 3d": {"electrons_per_atom": 6.7, "centre_eV": -2.65, "lower_mark_eV": -4.6, "upper_mark_eV": -0.9}}, "states_at_the_fermi_level_per_eV_per_atom": 0.71, "mean_states_per_eV_per_atom_in_ranges_from_the_fermi_level": {"−1.5 to 0 eV": 1.29, "−0.3 to 0 eV": 0.85, "0 to 0.3 eV": 0.61, "0 to 1.5 eV": 0.82}, "shares_at_the_fermi_level_percent": {"Fe 3d": 47, "Mo 4d": 34, "Ti 3d": 9, "the rest": 10}, "states_at_the_fermi_level_per_eV_per_atom_of_its_element": {"Ti 3d": 0.77, "Mo 4d": 0.97, "Fe 3d": 0.5}}, "structure": {"cell": {"a": 4.811, "c": 7.844}, "sites": [["Ti", "1a", 0, 0, 0], ["Mo", "1a", 0, 0, 0.3853], ["Mo", "1b", "1/3", "2/3", 0.4996], ["Mo", "1b", "1/3", "2/3", 0.8751], ["Fe", "1c", "2/3", "1/3", 0.4385], ["Fe", "1c", "2/3", "1/3", 0.9383], ["Fe", "3d", 0.4974, 0.5026, 0.1892], ["Fe", "3d", 0.8359, 0.1641, 0.6894]], "relaxed_in": "r²SCAN", "starting_structure": "a calculated one from the Alexandria database"}, "ground_state": {"method": "r²SCAN", "program": "our DFT code", "energy_above_hull_meV_per_atom": 130, "magnetic_order": "ferromagnetic"}, "notes_on_the_results": {"notes": ["Within 1.5 eV of the Fermi level the density of states, per eV and atom and averaged over about 0.1 eV, is highest (1.98) at −1.10 eV. It stays above half of that from −2.83 to −0.68 eV, which reaches beyond those 1.5 eV. Within 1.5 eV of the Fermi level it is lowest (0.48) at +1.25 eV."]}, "run_times": {"this_property": ["Our DFT code, r²SCAN single point with density of states (12 atoms, 405 k-points, 2,304-point k-mesh for the density of states, spin-polarised): 1.8 min on 16 vCPUs (AMD EPYC)."]}}